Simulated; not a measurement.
{"formula": "Ca2Au9Sn", "space_group": "R-3m", "property": "optical response and colour of a metal", "method": {"name": "r²SCAN", "program": "dft", "known_error": "In our tests on 21 metals, its reflectance near 633 nm missed the measured one by 4 percentage points in the median, but by 19 to 28 in copper, TiN and AuAl₂, and in an earlier test by 38 in VN."}, "notes": ["The spectrum is that of independent particles, without local fields or spin–orbit coupling. The free electrons' damping isn't calculated, but taken as 0.1 eV. The transitions between bands are smeared by 0.1 eV, and their lifetimes, which would smooth peaks and dips, are left out.", "A reflectance is a flat surface's at normal incidence, and the colour is that of its mirror reflection in daylight. They and ε are means over polarisations. The film is free-standing and has that mean ε, and the sunlight is AM1.5G. The sphere is far smaller than the wavelength, and a value for a range is a mean over photon energy.", "r²SCAN puts the filled d bands of Au too high, so any transitions from them begin too low, in a true metal by some tenths of an eV.", "The lowest plasmon is taken as the first energy at which ε₁ rises through zero with an ε₂ under 2, or under 5 if that zero is sharp."], "structure": {"cell": {"a": 5.618, "c": 27.42}, "sites": [["Ca", "6c", 0, 0, 0.364], ["Au", "3a", 0, 0, 0], ["Au", "6c", 0, 0, 0.1669], ["Au", "18h", 0.164, 0.836, 0.7475], ["Sn", "3b", 0, 0, 0.5]], "relaxed_in": "r²SCAN", "starting_structure": "a calculated one from the Alexandria database"}, "values": {"unscreened_plasma_energy_of_free_electrons_eV": 4.11, "least_unscreened_plasma_energy_over_polarisations_eV": 3.89, "polarisation_of_plasmon_and_onset": "along c", "lowest_plasmon_eV": null, "interband_onset_eV": null, "reflectance_percent": {"450 nm": 57, "550 nm": 58, "633 nm": 68, "650 nm": 70}, "permittivity_at_633_nm": {"ε1": -11, "ε2": 12}, "interband_ε2": {"0.5 eV": 82, "0.75 eV": 77, "1 eV": 68, "1.25 eV": 32, "1.5 eV": 21, "2 eV": 12, "3 eV": 7.5, "5 eV": 5.1}, "plasmonic_quality_−ε1/ε2_at_633_nm": 0.9, "colour_CIELAB": {"L*": 81, "a*": 5, "b*": 4, "C*": 6}, "sunlight_absorbed_by_an_opaque_piece_percent": 32, "daylight_through_a_10_nm_film_percent": 34, "width_of_hyperbolic_range_eV": 0.0, "absorption_of_a_small_sphere_in_water_um2_per_um3": {"400 to 700 nm": 24, "700 to 1350 nm": 3.6}, "mean_interband_ε2_from_800_to_2500_nm": 54}, "ground_state": {"method": "r²SCAN", "program": "dft", "energy_above_hull_meV_per_atom": 101, "magnetic_order": "none"}, "notes_on_the_results": {"notes": ["The free electrons' plasma energy is 4.11 eV (3.9 across c and 4.5 along c). The plasmon is given for light polarised along c, where the crystal conducts best. That polarisation's ε₁ first rises through zero at 0.84 eV, but with an ε₂ of 62 that is too damped to count as a plasmon. That polarisation has no plasmon up to 22 eV.", "For light polarised along c, the ε₂ of the transitions between bands is already over 1 at 0.3 eV, the lowest energy that is looked at, so no onset is given.", "The absorption of a small sphere of it in water has no strong, clear peak between 0.5 and 5 eV, but rises to 85 μm² per μm³ by 5 eV. The sphere's plasmon needs ε₁ near −3.5 and a small ε₂.", "From 3.36 eV to 3.62 eV, ε₁ is negative for one polarisation and positive for another. But to count as hyperbolic it has to be larger in size than ε₂ in both, and no such range is 0.05 eV wide. Within that stretch it comes nearest at 3.52 eV, where ε is −2.3 + 7.7i across c and 1.1 + 9.1i along c."]}, "run_times": {"this_property": ["r²SCAN single point with independent-particle optics (12 atoms, 256 k-points, 186 bands, k·p interpolation between the k-points): 3.2 min on 4 vCPUs (Intel Xeon)."]}}